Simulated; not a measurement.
{"property": "core-level binding energies and their shifts (XPS)", "surface": "bare Cu(111)", "species": "AlH3(NMe3) (trihydrido(trimethylamine)aluminium), adsorbed whole. Its Al is bonded to 3 Cu of the surface; 2 of its H are each bonded to 1 Cu of the surface.", "structure_from": "r²SCAN+rVV10 in our DFT code relaxed it, after a search with a learned potential. It's the lowest structure found in which the adsorbate stays whole, but the search also met a lower product of a reaction. In that functional it lies at -1.93 eV from the clean slab and the free adsorbate.", "series": ["Core levels after adsorption of compounds of Al on bare Cu(111), changing the ligands", "Core levels after adsorption of AlH3(NMe3) on the close-packed faces of bare metals, changing the metal", "Core levels after adsorption of AlH3(NMe3) on the metals, nitrides and oxides that meet in selective deposition, changing the surface"], "slab": "The slab was cut from the bulk crystal, with 4 atomic layers. The lowest 2 are held at the bulk's places. Here its cell has 64 Cu, Al, 12 H, 3 C and N in all, on 0.88 nm², which makes 1.14 of the added species per nm².", "definition": "A binding energy is the energy that takes one electron out of that atom's core shell, with the other electrons relaxed and the nuclei held, as in the main line of an X-ray photoelectron spectrum (XPS). It counts from the Fermi level. For a shift from a gas, the clean face's work function is added. A shift is this line less the other, so that a positive one is a higher binding energy. Its initial-state part is the change in the depth of the shell's Kohn–Sham level without a hole, and its final-state part is the rest, which is negative where the hole is better screened. Satellites, multiplets and vibrations are left out.", "method": "Plane-wave PAW DFT in VASP 6.6.1, in r²SCAN, RPBE and PBEsol, all on that one structure, with a cutoff of 450 eV, real-space projectors, Gaussian smearing of 0.15 eV, a shifted 4×4 mesh, and the Coulomb kernel cut off across the vacuum. The PAW files are Cu, Al_GW, H, C and N_GW. Each energy is the difference of two self-consistent total energies, with and without the hole (ΔSCF). The hole is spherical and has no spin, and the rest of the core is frozen. The runs have no spin. The electron goes to the Fermi level. Our own classical correction, for a charge and its mirror image with the calculated dipole, takes out the repulsion of the hole's periodic images. Charges are Bader's, from critic2, and count the hole's own. They're only a rough guide to a shift, since a hole makes its atom's basin swell, and the border between two atoms of one element moves easily. So a species' gain of Bader electrons overstates what the hole draws from the slab, most of all where its atom is bonded to the surface. A bond here is a distance within about 0.4 Å of the sum of two covalent radii.", "scale": "The calculation gives only differences, so each functional is made to match one measured line of each element, which no shift depends on: Al 2p3/2 at 72.7 eV from the Fermi level in aluminium (as given by Preobrajenski et al., 2021); N 1s at 405.52 eV in NH3 gas (as given by Jana and Herbert, 2023); C 1s at 290.84 eV in CH4 gas (as given by Wang and Chong, 2025); Cu 2p3/2 at 932.7 eV from the Fermi level in copper (as given by the X-Ray Data Booklet).", "known_errors": "Our lab check was on faces of metals, clean and with atoms or small molecules. r²SCAN missed 19 measured shifts of the substrate's own top atoms by 0.07 eV on average, or 20% of their mean size (RPBE by 0.06 eV and PBEsol by 0.06 eV), and by 0.1 at most, and had the right sign in 15 of the 15 of 0.2 eV or more. It missed 34 binding energies by 0.20 eV on average, or 0.05% (RPBE by 0.26 eV and PBEsol by 0.27 eV), and by 0.7 at most. In a change of those from one species or surface to another it missed by 0.29 eV, or 23% of the changes' mean size. That met our own marks. It had no case like this one, with such a species on this sort of substrate, so these values' errors may be larger. The scale of Al is set in a metallic crystal, and carries over to other materials less well. On such scales r²SCAN's binding energies of gases were off from measurements by -0.1 to +0.1 eV for Sn, -1.2 to -0.3 eV for Ti, -1.1 to -0.3 eV for Cr, +0.3 to +0.4 eV for Fe and +0.2 to +0.9 eV for Co (at most 0.3%), and no other element was tested. A distance between such a line and another element's has that error too, and shifts between like compounds should be surer. On the molecules by which we chose the PAW files, r²SCAN's shifts differed on average from those of all-electron PySCF, whose whole core relaxes, by 0.15 eV for Al (6%; 6 molecules; 0.09 eV in the final-state part alone), 0.04 eV for N (1%; 8 molecules; 0.02 eV in the final-state part alone), 0.05 eV for C (1%; 10 molecules; 0.03 eV in the final-state part alone) and 0.09 eV for Cu (16%; 3 molecules; 0.10 eV in the final-state part alone). In tests on Al, Cu or Ru, a line moved by 0.02 eV on average and 0.07 at most with the holes twice as far apart, at the same coverage (6 holes, in PBEsol); by 0.01 eV on average and 0.02 at most with a finer k-mesh (6 holes, in PBEsol); by 0.04 eV on average and 0.14 at most with a cutoff of 600 eV and exact projectors (6 holes, in r²SCAN). At the top of a tall species the holes' distance moved one by 0.11 eV. No thicker slab of a metal was tested. No shift of a surface species from a free molecule was checked against measurements, and such a one also has the error of the face's vacuum level. The lines are for this coverage, and include the field of the species in the other cells. In three PBEsol tests outside metals, a quarter of the coverage moved a line by 0.14 to 0.37 eV, or 14 to 27% of the species' change to the vacuum level. A line also depends on its structure: bonds 0.02 Å shorter moved one molecule's Hf 4f by 0.22 eV.", "substrate": {"about": "Its own lines are of a hole in a supercell of 64 atoms of the bulk crystal, at the slab's calculated lattice. The scales' crystals have lattices of their own, so even a pure metal's line can differ a little from the one that sets its scale.", "binding_energy_eV": {"Cu 2p3/2": {"r²SCAN": 932.8, "RPBE": 932.81, "PBEsol": 932.81}}, "clean_face's_work_function_eV": {"r²SCAN": 4.85, "RPBE": 4.61, "PBEsol": 4.92}, "work_function_with_the_species_in_r²SCAN_eV": 2.95}, "lines": [{"line": "Al 2p3/2", "atom": "Al1", "which_is": "Al in AlH3(NMe3), bonded to 3 H and N, and to 3 Cu of the surface", "atoms_like_it_with_itself": 1, "bond_lengths_ang": {"H": [1.59, 1.78, 1.78], "N": [2.07], "surface Cu": [2.46, 2.46, 2.74]}, "height_over_the_clean_face's_outermost_heavy_atom_ang": 2.1, "binding_energy_eV": {"r²SCAN": 73.31, "RPBE": 73.33, "PBEsol": 73.21}, "shifts": [{"from": "free AlH3(NMe3)'s Al bonded to 3 H and N", "eV": {"r²SCAN": -0.32, "RPBE": -0.51, "PBEsol": -0.3}, "initial-state_part_in_r²SCAN_eV": 2.54, "final-state_part_in_r²SCAN_eV": -2.86}], "in_r²SCAN": {"bader_charge_without_and_with_the_hole_e": [2.18, 1.62], "species'_gain_of_bader_electrons_with_the_hole": 1.09, "correction_for_the_hole's_images_already_included_eV": -0.02}}, {"line": "N 1s", "atom": "N2", "which_is": "N in AlH3(NMe3), bonded to 3 C and Al", "atoms_like_it_with_itself": 1, "bond_lengths_ang": {"C": [1.48, 1.48, 1.48], "Al": [2.07]}, "height_over_the_clean_face's_outermost_heavy_atom_ang": 3.6, "doubt": "With a hole in every cell the work function is under 2 eV, so the species probably draws too many electrons. In one such test, putting the holes twice as far apart cut those by 30%, and the line by 0.11 eV.", "binding_energy_eV": {"r²SCAN": 401.43, "RPBE": 401.49, "PBEsol": 401.46}, "shifts": [{"from": "free AlH3(NMe3)'s N bonded to 3 C and Al", "eV": {"r²SCAN": -0.29, "RPBE": -0.42, "PBEsol": -0.32}, "initial-state_part_in_r²SCAN_eV": 1.44, "final-state_part_in_r²SCAN_eV": -1.73}], "in_r²SCAN": {"bader_charge_without_and_with_the_hole_e": [-1.28, -1.2], "species'_gain_of_bader_electrons_with_the_hole": 0.56, "correction_for_the_hole's_images_already_included_eV": -0.18}}, {"line": "C 1s", "atom": "C3", "which_is": "C in AlH3(NMe3), bonded to 3 H and N", "atoms_like_it_with_itself": 3, "bond_lengths_ang": {"H": [1.09, 1.09, 1.09], "N": [1.48]}, "height_over_the_clean_face's_outermost_heavy_atom_ang": 4.4, "doubt": "With a hole in every cell the work function is under 2 eV, so the species probably draws too many electrons. In one such test, putting the holes twice as far apart cut those by 30%, and the line by 0.11 eV. The hole draws much of an electron from the slab, although it lies over 4 Å above the surface. That state may be weak in a spectrum, whose main line would then lie higher.", "binding_energy_eV": {"r²SCAN": 287.24, "RPBE": 287.12, "PBEsol": 287.05}, "shifts": [{"from": "free AlH3(NMe3)'s C bonded to 3 H and N", "eV": {"r²SCAN": -0.05, "RPBE": -0.33, "PBEsol": -0.14}, "initial-state_part_in_r²SCAN_eV": 1.37, "final-state_part_in_r²SCAN_eV": -1.42}], "in_r²SCAN": {"bader_charge_without_and_with_the_hole_e": [0.29, -0.82], "species'_gain_of_bader_electrons_with_the_hole": 0.68, "range_of_the_like_atoms'_initial-state_shifts_from_this_one_eV": [-0.24, 0.0], "correction_for_the_hole's_images_already_included_eV": -0.07}}, {"line": "Cu 2p3/2", "atom": "Cu4", "which_is": "surface Cu bonded to H and 9 Cu, and to Al of the species", "atoms_like_it_with_itself": 2, "bond_lengths_ang": {"H": [1.6], "Cu": "2.50 to 2.61", "species Al": [2.46]}, "height_over_the_clean_face's_outermost_heavy_atom_ang": 0.1, "binding_energy_eV": {"r²SCAN": 933.25, "RPBE": 933.25, "PBEsol": 933.26}, "shifts": [{"from": "the substrate's own line", "eV": {"r²SCAN": 0.45, "RPBE": 0.44, "PBEsol": 0.45}, "initial-state_part_in_r²SCAN_eV": 0.63, "final-state_part_in_r²SCAN_eV": -0.18}], "in_r²SCAN": {"bader_charge_without_and_with_the_hole_e": [-0.09, 0.45], "correction_for_the_hole's_images_already_included_eV": 0.0}}, {"line": "Cu 2p3/2", "atom": "Cu5", "which_is": "surface Cu bonded to 9 Cu, and to Al of the species", "atoms_like_it_with_itself": 1, "bond_lengths_ang": {"Cu": "2.47 to 2.57", "species Al": [2.74]}, "height_over_the_clean_face's_outermost_heavy_atom_ang": 0.0, "binding_energy_eV": {"r²SCAN": 932.72, "RPBE": 932.72, "PBEsol": 932.71}, "shifts": [{"from": "the substrate's own line", "eV": {"r²SCAN": -0.09, "RPBE": -0.09, "PBEsol": -0.1}, "initial-state_part_in_r²SCAN_eV": -0.21, "final-state_part_in_r²SCAN_eV": 0.12}], "in_r²SCAN": {"bader_charge_without_and_with_the_hole_e": [-0.11, 0.38], "correction_for_the_hole's_images_already_included_eV": 0.0}}], "agreement_of_the_functionals": {"shifts_whose_sign_they_agree_on": 3, "shifts_whose_sign_they_disagree_on": 0, "other_shifts_within_0.1_eV_of_zero_in_one_or_more": 2, "their_mean_span": "0.13 eV, or 55% of the shifts' mean size"}, "clean_face's_top_atoms'_binding_energies_in_r²SCAN_eV": ["Cu bonded to 9 Cu, 0.0 Å deep: 932.48", "Cu bonded to 12 Cu, 2.0 Å deep: 932.77"], "structure": {"about": "In Å, with z along the outward normal. The atoms with lines are numbered, and the rest of the species and the slab's nearest atoms follow.", "cell_ang": [[10.07, 0.0, 0.0], [-5.035, 8.721, 0.0], [0.0, 0.0, 22.0]], "atoms": ["Al1 0.00 0.00 0.00", "N2 1.18 -0.70 1.54", "C3 1.63 0.46 2.33", "Cu4 -0.23 -1.38 -2.03", "Cu5 -1.49 0.86 -2.12", "H 1.30 1.12 -0.46", "H -1.11 0.67 0.94", "H -0.36 -1.68 -0.46", "C 0.33 -1.56 2.39", "C 2.36 -1.48 1.10", "H -0.55 -1.00 2.71", "H 0.00 -2.43 1.81", "H 0.89 -1.90 3.27", "H 0.77 1.05 2.63", "H 2.18 0.13 3.21", "H 2.29 1.08 1.71", "H 2.93 -1.82 1.97", "H 2.03 -2.35 0.52", "H 2.99 -0.86 0.46", "Cu 1.07 0.88 -2.03", "Cu -2.72 1.56 -4.15", "Cu -1.45 -0.62 -4.12", "Cu -0.19 1.56 -4.12", "Cu -3.99 0.85 -2.11", "Cu -1.48 -3.53 -2.11", "Cu -2.73 3.03 -2.11", "Cu 1.06 -3.54 -2.12", "Cu -2.76 -1.34 -2.11", "Cu -0.22 3.05 -2.11", "Cu -0.20 -2.79 -4.13", "Cu 1.04 -0.61 -4.10", "Cu 2.34 -1.35 -2.15", "Cu -2.72 -5.67 -2.11", "Cu -6.48 0.85 -2.12", "Cu -5.24 -1.34 -2.11", "Cu -1.47 5.20 -2.11", "Cu -3.97 -0.61 -4.15", "Cu -1.46 3.74 -4.15", "Cu -2.71 -2.79 -4.13"]}, "run_times": ["the ground state of a slab in VASP, in PBEsol and then RPBE and then r²SCAN (81 atoms): 1,670 s on 16 vCPUs (Intel Xeon).", "a core hole of a slab in VASP, in PBEsol and then RPBE and then r²SCAN, 5 runs (81 atoms): 1,562 to 2,669 s each on 16 vCPUs (AMD EPYC, Intel Xeon)."]}